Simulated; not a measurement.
{"formula": "CePtCd", "space_group": "P-62m", "property": "orbital make-up of the electronic states", "method": {"name": "r²SCAN, with Löwdin's projections of the states", "program": "our DFT code", "known_error": "In our tests on 61 crystals, our DFT code and VASP agreed within 0.05 eV on a centre and 1 point on a share nine times in ten, but another choice of orbitals often changes a share by 10 to 60% of itself, and typically moves a centre by 0.1 eV, or by 0.3 for an early metal's d and 0.7 for a metal's p."}, "notes": ["Our DFT code projects the states on free atoms' orbitals, made orthogonal by Löwdin's method, and our own script averages over energy, so counts and shares are approximate.", "A shell's centre is the mean energy of the middle 80% of its filled states, over all its element's atoms, and its marks are the means around their 10% and 90% points. Its count includes its share of the bonds, so a formally empty shell has one too.", "In our tests against measurement (in arXiv:1505.05245 and arXiv:2007.11150), r²SCAN put the d states of Zn and Cd 1.6 to 3.2 eV too high.", "Energies are from the Fermi level, and states are counted down to −12 eV, or −17 for Ce 5d and Cd 4d. A shell may have gaps between its marks, so its centre is a mean and needn't be a level. Weight in a distant band can pull a mark far out, and the centre too.", "Densities of states are of both spins, and are converged to about 5%, except beside narrow peaks and in dips. Those at the Fermi level are averaged over about 0.1 eV, so beside a steep edge they take in its tail.", "The rest of the states lies in shells that aren't named, such as most elements' outer s, or in no orbital, as between the atoms. Most metals' empty p shells aren't projected on, so their neighbours' counts and shares take in part of that weight.", "The d shell of Ce is wide enough to take in part of the neighbours' states, so its weight in the filled states and at the Fermi level can be too high.", "These states are calculated without spin–orbit coupling, which would split Ce 4f and Pt 5d.", "The remaining notes are on the crystal's structure and ground state.", "r²SCAN leaves the 4f electron of trivalent Ce at the Fermi level, which can make an insulator a metal. A partly filled 4f shell has several states in r²SCAN, and a calculation can end in one that is up to 0.1 eV per atom above the lowest.", "r²SCAN can give a metal moments that are too large, or that the real one lacks, and can choose the wrong order."], "caution": "The crystal's structure or ground state is in some doubt; see the notes after the results.", "structure": {"cell": {"a": 7.679, "c": 4.069}, "sites": [["Ce", "3f", 0.4088, 0, 0], ["Pt", "1a", 0, 0, 0], ["Pt", "2d", "1/3", "2/3", 0.5], ["Cd", "3g", 0.7518, 0, 0.5]], "relaxed_in": "r²SCAN", "starting_structure": "a calculated one from the Materials Project"}, "values": {"filled_shells": {"Ce 5d": {"electrons_per_atom": 2.3, "centre_eV": -2.52, "lower_mark_eV": -5.1, "upper_mark_eV": -0.2}, "Ce 4f": {"electrons_per_atom": 1.2, "centre_eV": -0.28, "lower_mark_eV": -2.0, "upper_mark_eV": -0.1}, "Pt 5d": {"electrons_per_atom": 9.1, "centre_eV": -3.28, "lower_mark_eV": -4.2, "upper_mark_eV": -2.5}, "Cd 4d": {"electrons_per_atom": 9.9, "centre_eV": -9.02, "lower_mark_eV": -9.2, "upper_mark_eV": -8.8}}, "states_at_the_fermi_level_per_eV_per_atom": 1.06, "mean_states_per_eV_per_atom_in_ranges_from_the_fermi_level": {"−1.5 to 0 eV": 0.65, "−0.3 to 0 eV": 1.57, "0 to 0.3 eV": 0.91, "0 to 1.5 eV": 1.41}, "shares_at_the_fermi_level_percent": {"Ce 4f": 38, "Ce 5d": 35, "Pt 5d": 5, "the rest": 23}, "states_at_the_fermi_level_per_eV_per_atom_of_its_element": {"Ce 5d": 1.1, "Ce 4f": 1.19, "Pt 5d": 0.15, "Cd 4d": 0.01}}, "ground_state": {"method": "r²SCAN", "program": "our DFT code", "energy_above_hull_meV_per_atom": 0, "magnetic_order": "ferromagnetic", "kind_of_order_is_decided_in_this_method": false}, "notes_on_the_results": {"notes": ["Within 1.5 eV of the Fermi level the density of states, per eV and atom and averaged over about 0.1 eV, is highest (4.40) at the upper end of that range. Within 1.5 eV of the Fermi level it is lowest (0.29) at −0.90 eV.", "The remaining notes are on the crystal's structure and ground state.", "The magnetic order is undecided, since the lowest states are too close to rank with confidence."]}, "run_times": {"this_property": ["Our DFT code, r²SCAN single point with density of states, with its SCF unconverged (18 atoms, 135 k-points, 720-point k-mesh for the density of states, spin-polarised): 14 min on 16 vCPUs (AMD EPYC).", "Our DFT code, r²SCAN single point with density of states (18 atoms, 135 k-points, 720-point k-mesh for the density of states, spin-polarised): 21 min on 32 vCPUs (AMD EPYC).", "Together these used 15 vCPU-hours."]}}